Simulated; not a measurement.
{"material": "amorphous Sc₀.₉P₀.₁O₁.₆ on GaN", "family": "amorphous insulators on GaN and silicon carbide", "design": {"channel": "GaN", "host": "Sc", "guest": "P", "share": 0.1, "nitrogen": 0}, "what": "one cell of amorphous Sc₀.₉P₀.₁O₁.₆", "formula": "Sc36O64P4", "method": "Quenched from the melt with the learned potential PET-MAD, which also gave the vibrations, and relaxed with its cell in r²SCAN (our DFT code). The gap with vibrations is from one snapshot, so its difference from the gap at rest is noisy. A gap is at Γ. It passes over one filled level for every 20 anions, and up to as many empty ones that are spread over fewer than ten atoms. The number of empty levels that are passed over is 0 in r²SCAN, 0 in HSE06, and in dielectric-dependent PBE0 0 at rest and 1 in the snapshot. So those four gaps may not all end on the same level. With no empty level passed over in each, and the same filled ones, the gaps would be 4.41, 5.56, 6.41 and 6.07 eV. Our DFT code is version 0.2.0, and VASP is version 6.6.1, in our patched build r10. PET-MAD gives forces in two ways, as the gradient of its energy and by a quicker direct prediction, which needn't agree with it. This cell was quenched with the gradient, and the glasses in the method's own check against measurements with the direct forces. The optical permittivity is from r²SCAN in VASP.", "check_against_measurements": {"summary": "Barriers for holes were compared with 18 photoemission values from three groups, mostly of simple oxides on GaN. A change of insulator within one group's values was 0.63 eV off, against 1.03 eV for predicting no change, but among the metal oxides alone it was hardly better than predicting no change. Barriers for electrons failed the same check (1.6 eV off, no better than no change), and oxynitrides, the interface's own dipole and the other properties are unchecked.", "properties": {"barrier for holes": {"bar": "missed, with an error in a change of 0.63 eV, where 0.5 was allowed and predicting no change gives 1.03", "least_change_taken_as_resolved": "0.65 eV"}}, "failed": {"barrier for electrons": "an error in a change of 1.63 eV, against a bar of 0.50 and 1.60 for predicting no change"}}, "known_limit": "Against 12 measured cases on GaN and SiC, ten of this method's conduction edges were within about 0.8 eV, as often high as low. MgO's was about 3 eV too low, and that of an oxide of Al and Ti 1.5 eV too high. So a change in the barrier for electrons between insulators was no better than predicting none.", "caveats": ["By our own rule, a cell is partly crystallised if its cations' strongest Bragg peak is over half a perfect crystal's. Glassy ones have 0.15 to 0.4 of it, and some lie between.", "The hybrid's gaps of these glasses can miss those of real films by about 2 eV either way. Silica's is 9.9 eV against a measured 8.9 (Afanas'ev and Stesmans, 2000), and MgO's barriers on GaN are 2.3 eV for holes and 0.1 for electrons, against a measured 1.2 and 2.8 (Supardan and colleagues, 2019)."], "quench_ps": 14.4, "partly_crystallised": false, "density_g_cm3": 3.442, "optical_permittivity_zz": 3.843, "gap_ev": {"r2scan": 4.41, "hse06": 5.557, "dielectric_dependent_pbe0": 6.411, "dielectric_dependent_pbe0_with_vibrations": 6.309}, "cations": {"P": {"anions_around": 4.0, "median_bond_angstrom": 1.538}, "Sc": {"anions_around": 5.861, "median_bond_angstrom": 2.105}}, "largest_force_left_ev_angstrom": 0.039, "structure_from_learned_potential": {"lattice_angstrom": [[11.013, 0.0, 0.0], [0.0, 11.013, 0.0], [0.0, 0.0, 11.013]], "sites_fractional": [["O", 0.4715, 0.5739, 0.6468], ["O", 0.0077, 0.799, 0.015], ["O", 0.5433, 0.2108, 0.7169], ["O", 0.2432, 0.4211, 0.0055], ["O", 0.8215, 0.7106, 0.1239], ["O", 0.4512, 0.9824, 0.025], ["Sc", 0.3505, 0.8584, 0.8563], ["Sc", 0.1104, 0.5275, 0.8798], ["Sc", 0.9642, 0.547, 0.1993], ["O", 0.3129, 0.7022, 0.4791], ["Sc", 0.5789, 0.0925, 0.8591], ["O", 0.7802, 0.9501, 0.1721], ["O", 0.1083, 0.4528, 0.261], ["Sc", 0.9381, 0.8372, 0.1931], ["Sc", 0.8194, 0.3679, 0.8576], ["O", 0.6006, 0.7657, 0.6837], ["Sc", 0.8916, 0.6689, 0.9556], ["Sc", 0.3997, 0.0978, 0.6506], ["O", 0.4553, 0.4656, 0.868], ["O", 0.457, 0.7185, 0.915], ["Sc", 0.6883, 0.1801, 0.5952], ["Sc", 0.4816, 0.5585, 0.2782], ["Sc", 0.2285, 0.3536, 0.1769], ["O", 0.5836, 0.4049, 0.3238], ["O", 0.3474, 0.4753, 0.38], ["O", 0.2644, 0.1944, 0.7681], ["Sc", 0.2981, 0.5161, 0.5904], ["O", 0.08, 0.9565, 0.1716], ["O", 0.1217, 0.547, 0.5231], ["O", 0.9773, 0.4226, 0.7851], ["P", 0.9253, 0.8714, 0.5182], ["O", 0.8312, 0.2312, 0.2298], ["O", 0.8148, 0.4972, 0.2882], ["O", 0.986, 0.1259, 0.3558], ["Sc", 0.7468, 0.8531, 0.7408], ["O", 0.3315, 0.8736, 0.1862], ["Sc", 0.6954, 0.8257, 0.0446], ["O", 0.0672, 0.701, 0.2423], ["O", 0.3655, 0.2515, 0.2599], ["P", 0.1506, 0.1446, 0.7004], ["O", 0.8773, 0.8677, 0.3831], ["O", 0.6976, 0.9815, 0.9524], ["O", 0.0925, 0.2385, 0.6193], ["Sc", 0.953, 0.3578, 0.6126], ["Sc", 0.0987, 0.0637, 0.0142], ["Sc", 0.7188, 0.4944, 0.4458], ["P", 0.4567, 0.9098, 0.1443], ["O", 0.2244, 0.8134, 0.7298], ["O", 0.579, 0.8718, 0.4175], ["O", 0.7579, 0.4189, 0.0256], ["Sc", 0.0766, 0.8344, 0.8398], ["O", 0.4904, 0.1377, 0.4848], ["Sc", 0.8685, 0.0844, 0.8079], ["Sc", 0.3722, 0.5799, 0.0118], ["O", 0.9288, 0.1148, 0.9883], ["O", 0.6717, 0.4594, 0.8021], ["O", 0.8349, 0.2436, 0.6953], ["O", 0.2494, 0.9813, 0.3948], ["O", 0.6179, 0.228, 0.1236], ["O", 0.4425, 0.9968, 0.7897], ["O", 0.926, 0.9956, 0.5706], ["O", 0.7231, 0.2113, 0.9058], ["Sc", 0.4527, 0.3158, 0.4196], ["Sc", 0.5711, 0.6336, 0.8027], ["O", 0.6367, 0.3527, 0.5423], ["O", 0.5451, 0.8026, 0.1467], ["O", 0.7585, 0.1152, 0.4121], ["Sc", 0.3197, 0.3455, 0.8585], ["O", 0.2159, 0.6729, 0.9587], ["Sc", 0.7114, 0.9486, 0.341], ["Sc", 0.4325, 0.9866, 0.4067], ["O", 0.7259, 0.7254, 0.8881], ["Sc", 0.2053, 0.5972, 0.3489], ["O", 0.7058, 0.0314, 0.7134], ["O", 0.9857, 0.5301, 0.0211], ["O", 0.2093, 0.045, 0.6234], ["O", 0.8445, 0.7801, 0.5909], ["Sc", 0.5348, 0.398, 0.6805], ["O", 0.4484, 0.235, 0.9554], ["O", 0.4066, 0.9148, 0.5698], ["Sc", 0.1456, 0.0738, 0.2886], ["O", 0.873, 0.3039, 0.445], ["Sc", 0.7107, 0.3807, 0.1943], ["O", 0.0058, 0.6661, 0.7955], ["O", 0.0495, 0.803, 0.5191], ["O", 0.3165, 0.6244, 0.1879], ["O", 0.0667, 0.095, 0.8009], ["O", 0.8607, 0.5179, 0.5671], ["Sc", 0.4529, 0.1671, 0.1237], ["Sc", 0.5827, 0.374, 0.9689], ["Sc", 0.5028, 0.737, 0.5334], ["Sc", 0.7691, 0.118, 0.0688], ["O", 0.3805, 0.3496, 0.588], ["P", 0.8672, 0.1952, 0.361], ["O", 0.2315, 0.4727, 0.7574], ["O", 0.5901, 0.6236, 0.4148], ["O", 0.5101, 0.0111, 0.2321], ["O", 0.1752, 0.1799, 0.1314], ["Sc", 0.2345, 0.8601, 0.5512], ["Sc", 0.184, 0.7786, 0.1022], ["O", 0.91, 0.9058, 0.8107], ["Sc", 0.9872, 0.634, 0.6099], ["O", 0.2048, 0.9226, 0.9545], ["O", 0.5216, 0.4924, 0.1036]]}, "structure_after_r2scan": {"lattice_angstrom": [[10.943, 0.248, -0.433], [0.248, 10.869, 0.026], [-0.433, 0.026, 11.244]], "sites_fractional": [["O", 0.4704, 0.5849, 0.66], ["O", 0.0243, 0.8096, 0.018], ["O", 0.53, 0.2164, 0.7147], ["O", 0.2491, 0.4191, 0.0026], ["O", 0.835, 0.7129, 0.1075], ["O", 0.4708, 0.9663, 0.0355], ["Sc", 0.3638, 0.8679, 0.8689], ["Sc", 0.1065, 0.5202, 0.8799], ["Sc", 0.9093, 0.5302, 0.1588], ["O", 0.3064, 0.6968, 0.4833], ["Sc", 0.583, 0.1042, 0.858], ["O", 0.7848, 0.9523, 0.1693], ["O", 0.0844, 0.4675, 0.2304], ["Sc", 0.9521, 0.8392, 0.189], ["Sc", 0.8407, 0.3867, 0.8933], ["O", 0.6132, 0.7598, 0.6731], ["Sc", 0.9009, 0.7065, 0.9326], ["Sc", 0.3967, 0.0901, 0.6484], ["O", 0.4593, 0.4585, 0.8666], ["O", 0.4748, 0.7202, 0.924], ["Sc", 0.6743, 0.1704, 0.5914], ["Sc", 0.476, 0.5566, 0.2668], ["Sc", 0.227, 0.3665, 0.1781], ["O", 0.5782, 0.3952, 0.3317], ["O", 0.3276, 0.4652, 0.3248], ["O", 0.262, 0.193, 0.7656], ["Sc", 0.2917, 0.5383, 0.6076], ["O", 0.0774, 0.9728, 0.1739], ["O", 0.1188, 0.5516, 0.5112], ["O", 0.9858, 0.3966, 0.7953], ["P", 0.9098, 0.8543, 0.5108], ["O", 0.8393, 0.2249, 0.2391], ["O", 0.7991, 0.5025, 0.2933], ["O", 0.9784, 0.1079, 0.386], ["Sc", 0.7563, 0.8568, 0.7071], ["O", 0.352, 0.8841, 0.2036], ["Sc", 0.691, 0.8377, 0.037], ["O", 0.0954, 0.7244, 0.2448], ["O", 0.3721, 0.2387, 0.2553], ["P", 0.1465, 0.1391, 0.6998], ["O", 0.8774, 0.8538, 0.3742], ["O", 0.7118, 0.9982, 0.9552], ["O", 0.0824, 0.233, 0.6149], ["Sc", 0.9305, 0.337, 0.6294], ["Sc", 0.1044, 0.0673, 0.024], ["Sc", 0.7151, 0.4877, 0.4499], ["P", 0.4756, 0.9078, 0.1606], ["O", 0.2404, 0.818, 0.7335], ["O", 0.5796, 0.8721, 0.4238], ["O", 0.7811, 0.4151, 0.0625], ["Sc", 0.0999, 0.8278, 0.8398], ["O", 0.4833, 0.1398, 0.4908], ["Sc", 0.8652, 0.0791, 0.8163], ["Sc", 0.3793, 0.5812, 0.9977], ["O", 0.9347, 0.1282, 0.9828], ["O", 0.6834, 0.4711, 0.8208], ["O", 0.824, 0.2213, 0.6972], ["O", 0.2426, 0.9881, 0.3962], ["O", 0.6262, 0.2239, 0.1234], ["O", 0.4492, 0.9973, 0.7944], ["O", 0.8634, 0.9681, 0.5719], ["O", 0.7209, 0.2325, 0.9127], ["Sc", 0.4446, 0.319, 0.4156], ["Sc", 0.5852, 0.6432, 0.8044], ["O", 0.6327, 0.3531, 0.5518], ["O", 0.574, 0.8031, 0.1739], ["O", 0.7434, 0.1075, 0.3995], ["Sc", 0.3232, 0.3412, 0.8594], ["O", 0.215, 0.6773, 0.9482], ["Sc", 0.7017, 0.9358, 0.3279], ["Sc", 0.4272, 0.9901, 0.4019], ["O", 0.7267, 0.7504, 0.8804], ["Sc", 0.1799, 0.5902, 0.349], ["O", 0.6939, 0.0313, 0.7208], ["O", 0.9561, 0.5322, 0.9829], ["O", 0.2073, 0.0409, 0.6237], ["O", 0.841, 0.7483, 0.5666], ["Sc", 0.5347, 0.4034, 0.6826], ["O", 0.4561, 0.2289, 0.9541], ["O", 0.4076, 0.9152, 0.5645], ["Sc", 0.1309, 0.0902, 0.2949], ["O", 0.8524, 0.294, 0.4521], ["Sc", 0.6984, 0.3735, 0.2104], ["O", 0.0129, 0.6646, 0.7854], ["O", 0.0454, 0.8132, 0.5369], ["O", 0.3372, 0.6427, 0.1597], ["O", 0.067, 0.0849, 0.7922], ["O", 0.8591, 0.5045, 0.5766], ["Sc", 0.4622, 0.1677, 0.1243], ["Sc", 0.5955, 0.3691, 0.9709], ["Sc", 0.5003, 0.7348, 0.5306], ["Sc", 0.7831, 0.1239, 0.0737], ["O", 0.377, 0.3794, 0.5703], ["P", 0.8571, 0.1825, 0.3709], ["O", 0.2274, 0.478, 0.759], ["O", 0.5744, 0.6151, 0.4164], ["O", 0.5267, 0.0171, 0.2407], ["O", 0.1607, 0.1939, 0.1421], ["Sc", 0.2335, 0.8622, 0.5496], ["Sc", 0.2024, 0.7782, 0.1075], ["O", 0.9141, 0.8915, 0.8121], ["Sc", 0.9871, 0.6211, 0.608], ["O", 0.219, 0.927, 0.9633], ["O", 0.5331, 0.4816, 0.107]]}, "run_times": ["r²SCAN and HSE06 on the channel's crystal in our DFT code (4 atoms): 11 s on 16 vCPUs (Intel Xeon).", "melt and quench of the insulator on the channel with PET-MAD, 10 runs (286 atoms): 876 to 4,459 s each on 16 vCPUs (AMD EPYC, Intel Xeon).", "r²SCAN relaxation of the stack in our DFT code, 10 runs (376 atoms): 408 to 824 s each on 16 vCPUs (AMD EPYC, Intel Xeon).", "melt, quench and vibrations of the glass with PET-MAD, on its energy's gradient, 6 runs (104 atoms): 3,085 to 3,233 s each on 4 vCPUs (AMD EPYC).", "r²SCAN relaxation of the glass in our DFT code, 6 runs (104 atoms): 100 to 239 s each on 16 vCPUs (AMD EPYC).", "levels of the glass in our DFT code, once with HSE06 and twice with dielectric-dependent PBE0, 6 runs (104 atoms): 228 to 340 s each on 16 vCPUs (AMD EPYC, Intel Xeon)."]}